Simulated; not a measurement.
{"formula": "Tb3Cu4Ge4", "space_group": "Immm", "property": "optical response and colour of a metal", "method": {"name": "r²SCAN", "program": "our DFT code", "known_error": "In our tests on 21 metals, its reflectance near 633 nm missed the measured one by 4 percentage points in the median, but by 19 to 28 in copper, TiN and AuAl₂, and in an earlier test by 38 in VN."}, "notes": ["The spectrum is that of independent particles, without local fields or spin–orbit coupling. The free electrons' damping isn't calculated, but taken as 0.1 eV. The transitions between bands are smeared by 0.1 eV, and their lifetimes, which would smooth peaks and dips, are left out.", "A reflectance is a flat surface's at normal incidence, and the colour is that of its mirror reflection in daylight. They and ε are means over polarisations. The film is free-standing and has that mean ε, and the sunlight is AM1.5G. The sphere is far smaller than the wavelength, and a value for a range is a mean over photon energy. The dip is the lowest clear local minimum from 390 to 750 nm, and its place is only rough.", "r²SCAN puts the filled d bands of Cu too high, so any transitions from them begin too low, in a true metal by some tenths of an eV. The 4f electrons of Tb are held in the core, so every transition from or to them is missing.", "The lowest plasmon is taken as the first energy at which ε₁ rises through zero with an ε₂ under 2, or under 5 if that zero is sharp. The strongest peak of energy loss can lie far higher. Over 8 eV ε₁ often grazes zero, so the plasmon can be many eV wide, and another zero could have counted. Its energy hasn't been tested against measurement.", "The remaining notes are on the crystal's structure and ground state.", "Tb is calculated as trivalent, with its 4f electrons held in the core, so their moment and levels are left out. Its PAW file is pslibrary's, regenerated with an added f projector that was set by agreement with VASP."], "structure": {"cell": {"a": 4.191, "b": 6.619, "c": 13.901}, "sites": [["Tb", "2a", 0, 0, 0], ["Tb", "4j", 0.5, 0, 0.3689], ["Cu", "8l", 0, 0.3117, 0.3317], ["Ge", "4h", 0, 0.1905, 0.5], ["Ge", "4i", 0, 0, 0.2166]], "relaxed_in": "r²SCAN", "starting_structure": "a measured one from the Crystallography Open Database"}, "values": {"unscreened_plasma_energy_of_free_electrons_eV": 3.2, "least_unscreened_plasma_energy_over_polarisations_eV": 2.54, "polarisation_of_plasmon_and_onset": "along a", "lowest_plasmon_eV": 15.79, "interband_onset_eV": null, "reflectance_percent": {"450 nm": 47, "550 nm": 43, "633 nm": 48, "650 nm": 49}, "permittivity_at_633_nm": {"ε1": 5.8, "ε2": 18}, "dip_in_reflectance": {"wavelength_nm": 540, "reflectance_percent": 43}, "interband_ε2": {"0.5 eV": 35, "0.75 eV": 21, "1 eV": 14, "1.25 eV": 14, "1.5 eV": 17, "2 eV": 17, "3 eV": 17, "5 eV": 9.6}, "colour_CIELAB": {"L*": 73, "a*": 4, "b*": -2, "C*": 4}, "sunlight_absorbed_by_an_opaque_piece_percent": 51, "daylight_through_a_10_nm_film_percent": 28, "width_of_hyperbolic_range_eV": 0.0, "absorption_of_a_small_sphere_in_water_um2_per_um3": {"400 to 700 nm": 12, "700 to 1350 nm": 5.0}, "mean_interband_ε2_from_800_to_2500_nm": 18}, "ground_state": {"method": "r²SCAN", "program": "our DFT code", "energy_above_hull_meV_per_atom": 0, "magnetic_order_without_4f_moments": "none"}, "notes_on_the_results": {"notes": ["The free electrons' plasma energy is 3.20 eV (3.9 along a, 3.0 along b and 2.5 along c). The plasmon is given for light polarised along a, where the crystal conducts best. That polarisation's ε₁ first rises through zero at 1.05 eV, but with an ε₂ of 15 that is too damped to count as a plasmon. The lowest zero that is sharp, or has little loss, is the plasmon at 15.79 eV.", "Up to 8 eV, the mean ε₂ of the transitions between bands has a local peak of 24 at 1.7 eV. For light polarised along a, the ε₂ of the transitions between bands is already over 1 at 0.3 eV, the lowest energy that is looked at, so no onset is given. A clear window, in which it stays under 1 just above the plasmon, is looked for only where the plasmon lies under 5 eV.", "The absorption of a small sphere of it in water has no strong, clear peak between 0.5 and 5 eV, but rises to 53 μm² per μm³ by 5 eV. The sphere's plasmon needs ε₁ near −3.5 and a small ε₂.", "From 0.61 eV to 1.04 eV, ε₁ is negative for one polarisation and positive for another, and that is the widest of several such stretches. But to count as hyperbolic it has to be larger in size than ε₂ in both, and no such range is 0.05 eV wide. Within that stretch it comes nearest at 0.82 eV, where ε is −10 + 20i along a, −4.8 + 22i along b and 8.9 + 17i along c."]}, "run_times": {"this_property": ["Our DFT code, r²SCAN single point with independent-particle optics (11 atoms, 432 k-points, 72 empty bands): 35 min on 4 vCPUs (AMD EPYC)."]}}